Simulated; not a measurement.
{"formula": "AgBiMo4O14", "space_group": "I4", "property": "pair of antisites", "of": {"defect": "Ag and Bi on each other's sites", "charge": 0}, "method": {"name": "r²SCAN supercell, relaxed in a fixed cell", "program": "dft", "known_error": "It wasn't checked against measurement; in our tests larger cells changed it by up to 0.52 eV, and may change it by more where the two atoms aren't neighbours or leave their sites."}, "notes": ["Two nearby atoms of unlike elements, from among Ag, Bi and Mo, were exchanged in a supercell of 80 atoms that repeats every 12.2 Å, and all atoms were relaxed in the fixed cell.", "Only the neutral defect was calculated, though in a crystal with a gap a charged one may cost less.", "The values leave out spin–orbit coupling.", "The remaining notes are on the crystal's structure and ground state.", "r²SCAN puts Cu's and Ag's filled d levels too high, so such a compound's gap is typically 0.8 to 1.5 eV too narrow, and can close.", "With spin–orbit coupling a gap in r²SCAN is usually too narrow, so it needn't be nearer the real one than the gap without."], "structure": {"cell": {"a": 8.939, "c": 8.26}, "sites": [["Ag", "2a", 0, 0, 0.0025], ["Bi", "2a", 0, 0, 0.4089], ["Mo", "8c", 0.1226, 0.3333, 0.7178], ["O", "4b", 0, 0.5, 0.1828], ["O", "8c", 0.0656, 0.2449, 0.8917], ["O", "8c", 0.1039, 0.2095, 0.5556], ["O", "8c", 0.1097, 0.8091, 0.2365]], "relaxed_in": "r²SCAN", "starting_structure": "a calculated one from the Open Quantum Materials Database"}, "values": {"energy_to_exchange_two_nearby_atoms_eV": 0.16}, "ground_state": {"method": "r²SCAN", "program": "dft", "energy_above_hull_meV_per_atom": 45, "magnetic_order": "none"}, "notes_on_the_results": {"notes": ["The cheapest pair is Ag–Bi (3.36 Å), whose exchange takes 0.16 eV.", "The mean distance to the atoms that were nearest to each site goes from 2.44 to 2.51 Å with Bi on Ag's site (4 O) and from 2.42 to 2.60 Å with Ag on Bi's site (8 O, which end at 2.38 to 2.82 Å). The distances that shorten by 0.4 Å or more, to under 3.6 Å, are 4 Mo–O from 3.99 to 3.49 Å, 4 O–O from 3.71 to 3.24 Å, 10 O–O from 4.01 to 3.55 Å and 4 O–O from 4.37 to 3.60 Å.", "The crystal's gap in r²SCAN is 2.82 eV, and the swap leaves 2.0 electrons in it, about 0.3 eV above the valence band. Further filled levels lie up to about 0.1 eV above the valence band.", "One Ag lies 6.4 Å away, about as far as the supercell reaches, yet its bond to one O, which is 5.0 Å from the defect, goes from 2.76 to 3.01 Å. So the distortion may be that of the defect and its copies together, and a lone one's may differ. A learned potential (PET-OMat) gave DFT its first guess, and found no other low minimum by pushing the atoms around this pair, leaving aside any in which it goes back. Further pairs were relaxed only with that potential, which puts Ag–Mo (4.09 Å), Bi–Mo (4.07 Å), Ag–Mo (3.95 Å) and Bi–Mo (4.01 Å) higher, though it can misrank them."]}, "run_times": {"this_property": ["The learned potential PET-OMat, relaxations of a supercell with an antisite pair (80 atoms, 5 defect positions): 4.2 min on 16 vCPUs (AMD EPYC).", "r²SCAN relaxation in a fixed cell, 2 runs (80 atoms, 2×2×2 k-mesh): 34 s (7 steps) and 36 s (9 steps) on 16 vCPUs (AMD EPYC).", "r²SCAN single point, 4 runs (80 atoms): from 18 s (16 k-points) to 31 s (2×2×2 k-mesh, spin-polarised) on 16 vCPUs (AMD EPYC), summing to 99 s.", "r²SCAN single point, 2 runs (20 atoms): 13 s (32 k-points) and 15 s (4×4×4 k-mesh) on 4 vCPUs (AMD EPYC).", "Together these used 1.9 vCPU-hours.", "Its runs, timed or not, include those on the perfect crystal."]}}